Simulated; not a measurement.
{"material": "amorphous Al₂O₃", "defect": "interstitial O", "method": "These results are calculated by density functional theory, in the hybrid HSE06 unless a key names another functional. The film is modelled by 6 periodic cells, with no surface, which were chosen from 8 for a low energy and a wide gap. First the learned potential PET-MAD-S 1.6 quenched them from the melt at about 60 K/ps, with springs to keep hot anions from pairing. r²SCAN then aged each by keeping whichever of over 100 local disturbances lowered it, and r²SCAN+rVV10 relaxed it to zero stress. Plain r²SCAN then relaxed its atoms once more. Each site is a random hollow of a cell. The film only relaxes about the defect, and isn't melted or annealed with it. The search can move the defect by a bond or more, and to another place at each charge. Our plane-wave PAW DFT code relaxed each charge at fixed volume and spin, first in r²SCAN (500 eV) from distorted starts and from the neighbouring charges' structures, and then in HSE06 (450 eV) from the best of those, at the k-point (¼, ¼, ¼), with Γ too for the band edges. Spin–orbit coupling and zero-point motion are left out. Charged cells have Kumagai and Oba's correction, and vertical levels that of Gake et al., both in our own code, with the film's dielectric constants from perturbation theory in r²SCAN, at Γ in one to three of its cells.", "known_error": "In our tests, mostly on vacancies, H and main-group guests in oxides and nitrides, a site's thermodynamic level in HSE06 moved by 0.05 eV in VASP at the same structures (root mean square), by 0.2 in a cell four times as large, and by 0.2 with 60% more starts, which moved a mean of six sites by 0.1. Most hardly moved, and a few by 1 eV or more. Those starts moved HSE06's vertical levels by 0.4 eV, and formation energies in both HSE06 and r²SCAN by 0.2, apart from two sites in Si₃N₄. Where we compared them, HSE06's gaps of such cells lay from about 1.5 eV under measured ones (SiO₂ and AlN) to about 1 over (Nb₂O₅), so whether a level near an edge is in a real film's gap isn't settled.", "check_against_measurements": "In HSE06, eleven vertical levels in amorphous oxides were 0.9 eV from measured absorption, photoemission and detrapping energies (root mean square), which misses our bar of 0.6, though an absorption also has the attraction that these leave out. The error in a change was 1.2 eV, against 2.1 for predicting none. HSE06's thermodynamic levels in two silicate glasses failed against redox potentials in melts: under 80% of pairs were in order, and changes were worse than predicting none. A melt compensates each charge and these cells don't, and the errors follow the defect's charge, by about 1 eV for each unit.", "definitions": "A level is the Fermi level at which two relaxed charges are equal in energy, whatever barrier lies between them. A vertical level keeps the atoms of its first charge, and has no attraction between electron and hole. Each method's edges are its own highest filled and lowest empty levels of the same cell with nothing added. They can be tail states, and they and the film's own traps can lie on the miscoordinated atoms that a fast quench leaves. U is the level at which a charge gains an electron less that at which it loses one. It is given only at sites where every carrier is on or beside the defect, so its mean needn't be the difference of the mean levels. A carrier counts as spread if under about half of it lies in a sphere of 15 atoms' volume. So small a cell can't hold a shallow, hydrogen-like state. A state with no unpaired electron is spin-restricted. Each method has its own state of each charge, which is the lowest that it found, except that one with a spread carrier has to be 0.7 eV lower to count, and one with a carrier trapped elsewhere 0.5 eV. Charges that weren't tried can be lower, as the film itself can trap further carriers. A bond is any contact within 0.45 Å of the covalent radii's sum that no third atom bridges at over 80°. Formation energies have the Fermi level at the method's own valence edge, and exchange atoms with O₂ molecules. They leave out what the glass itself gained, where undoing the defect shows a gain. An atom's spin or share is that in its Voronoi cell.", "charges_tried": ["+1", "0", "−1", "−2"], "site": "5 of 6", "place_angstrom": [4.98, 5.0, 6.78], "the_host_cells_atoms_by_number_of_bonds_in_r2scan": {"Al": {"4": 24, "5": 18, "6": 2}, "O": {"2": 4, "3": 58, "4": 4}}, "structure_before_relaxing_made_from_the_r2scan_host": {"lattice_angstrom": [[10.76, 0.053, -0.124], [0.053, 10.451, 0.085], [-0.123, 0.085, 10.452]], "positions_angstrom": {"Al1": [5.57, 2.21, 2.63], "Al2": [6.56, 7.58, 10.44], "Al3": [8.26, 2.24, 7.97], "Al4": [1.29, 0.27, 4.81], "Al5": [3.82, 8.8, 1.04], "Al6": [1.55, 2.89, 6.32], "Al7": [9.18, 9.46, 0.87], "Al8": [4.74, 8.93, 8.48], "Al9": [1.46, 7.59, 5.53], "Al10": [5.71, 5.03, 8.74], "Al11": [4.79, 2.95, 6.31], "Al12": [0.52, 2.79, 3.82], "Al13": [7.01, 4.79, 1.19], "Al14": [9.42, 7.19, 7.05], "Al15": [5.37, 8.27, 4.06], "Al16": [2.75, 3.85, 2.06], "Al17": [10.48, 10.25, 8.64], "Al18": [10.44, 5.08, 5.86], "Al19": [2.83, 6.94, 2.74], "Al20": [4.54, 10.47, 5.92], "Al21": [7.46, 10.22, 8.78], "Al22": [10.41, 4.63, 1.31], "Al23": [8.62, 9.51, 6.16], "Al24": [3.4, 6.16, 10.21], "Al25": [3.14, 4.82, 4.74], "Al26": [3.12, 3.59, 9.37], "Al27": [5.78, 2.25, 10.0], "Al28": [2.93, 1.21, 8.31], "Al29": [8.92, 5.18, 9.27], "Al30": [6.13, 7.31, 6.44], "Al31": [8.54, 0.95, 3.16], "Al32": [6.01, 5.14, 3.85], "Al33": [3.06, 6.56, 7.48], "Al34": [6.32, 10.14, 1.97], "Al35": [1.05, 0.19, 1.58], "Al36": [1.97, 8.87, 8.66], "Al37": [7.49, 4.44, 6.65], "Al38": [0.41, 7.01, 9.93], "Al39": [7.26, 1.35, 5.45], "Al40": [3.32, 0.72, 3.01], "Al41": [8.61, 3.69, 3.66], "Al42": [7.81, 7.52, 2.64], "Al43": [0.09, 2.44, 9.64], "Al44": [0.0, 8.19, 3.4], "O45": [5.49, 1.46, 5.67], "O46": [1.37, 1.04, 3.14], "O47": [6.76, 8.82, 3.2], "O48": [6.01, 1.39, 1.1], "O49": [0.59, 1.65, 5.54], "O50": [2.71, 6.13, 5.79], "O51": [1.42, 7.17, 3.69], "O52": [3.29, 5.27, 3.04], "O53": [8.05, 2.66, 6.27], "O54": [7.42, 4.56, 4.71], "O55": [8.45, 0.11, 4.7], "O56": [7.04, 1.45, 9.08], "O57": [8.14, 3.91, 8.41], "O58": [0.55, 8.76, 9.71], "O59": [2.18, 8.19, 7.05], "O60": [5.66, 6.67, 4.78], "O61": [8.12, 8.06, 0.96], "O62": [2.06, 6.72, 9.09], "O63": [5.58, 8.93, 0.88], "O64": [3.78, 5.03, 8.49], "O65": [10.69, 9.37, 1.88], "O66": [9.83, 6.63, 8.74], "O67": [9.94, 9.14, 7.24], "O68": [5.09, 0.41, 3.1], "O69": [5.96, 3.98, 10.24], "O70": [1.73, 2.61, 9.02], "O71": [7.2, 2.04, 3.66], "O72": [0.63, 9.15, 4.82], "O73": [3.06, 0.19, 4.79], "O74": [4.6, 7.49, 7.51], "O75": [3.69, 2.42, 2.53], "O76": [8.96, 9.92, 9.63], "O77": [0.31, 1.04, 0.32], "O78": [3.44, 9.02, 9.66], "O79": [9.87, 1.58, 8.32], "O80": [6.56, 5.89, 7.41], "O81": [1.49, 0.12, 8.21], "O82": [6.68, 6.2, 2.35], "O83": [2.82, 10.17, 1.64], "O84": [3.09, 4.43, 0.42], "O85": [3.17, 2.38, 6.88], "O86": [5.46, 9.03, 5.64], "O87": [3.96, 8.22, 3.06], "O88": [7.87, 7.94, 6.38], "O89": [8.11, 0.08, 1.75], "O90": [8.69, 4.37, 1.95], "O91": [10.12, 4.03, 10.1], "O92": [0.2, 6.18, 1.0], "O93": [7.58, 5.92, 10.23], "O94": [5.14, 6.53, 10.01], "O95": [4.21, 10.43, 7.67], "O96": [2.98, 7.2, 1.03], "O97": [8.94, 5.47, 6.64], "O98": [10.19, 4.22, 4.36], "O99": [4.72, 4.14, 5.0], "O100": [0.75, 4.2, 7.04], "O101": [7.59, 0.22, 7.0], "O102": [0.03, 6.78, 6.06], "O103": [9.26, 7.51, 3.5], "O104": [5.93, 3.94, 2.46], "O105": [5.82, 3.59, 7.51], "O106": [4.11, 2.1, 9.4], "O107": [0.99, 3.67, 2.22], "O108": [6.44, 8.82, 8.99], "O109": [2.01, 3.51, 4.68], "O110": [9.7, 2.19, 3.15], "O111": [4.98, 5.0, 6.78]}}, "gap_in_hse06_ev": 5.31, "gap_in_r2scan_ev": 4.22, "levels": [{"charges": "+1/0", "above_valence_edge_in_hse06_ev": 0.27, "below_conduction_edge_in_hse06_ev": 5.05, "above_valence_edge_in_r2scan_ev": -0.45}, {"charges": "0/−1", "above_valence_edge_in_hse06_ev": 2.64, "below_conduction_edge_in_hse06_ev": 2.67, "above_valence_edge_in_r2scan_ev": 1.54}, {"charges": "−1/−2", "above_valence_edge_in_hse06_ev": 1.72, "below_conduction_edge_in_hse06_ev": 3.59, "above_valence_edge_in_r2scan_ev": 0.96}, {"charges": "0/−2", "above_valence_edge_in_hse06_ev": 2.18, "below_conduction_edge_in_hse06_ev": 3.13, "above_valence_edge_in_r2scan_ev": 1.25}], "vertical_levels": [{"from_charge": "+1", "to_charge": "0", "above_valence_edge_in_hse06_ev": 2.08, "below_conduction_edge_in_hse06_ev": 3.23}, {"from_charge": "−1", "to_charge": "−2", "above_valence_edge_in_hse06_ev": 3.56, "below_conduction_edge_in_hse06_ev": 1.75}, {"from_charge": "−2", "to_charge": "−1", "above_valence_edge_in_hse06_ev": 0.39, "below_conduction_edge_in_hse06_ev": 4.92}], "u_by_charge_in_hse06_ev": {"0": 2.37, "−1": -0.92}, "states_in_hse06": [{"charge": "+1", "unpaired_electrons": 1, "carriers": "on or beside the defect", "lowest_of_the_charges_tried_at_fermi_levels": "below 0.27 eV", "formation_energy_in_hse06_ev": 0.26, "formation_energy_in_r2scan_ev": 0.87, "correction_included_in_hse06_ev": 0.34, "bonds_of_the_added_O": "Al at 1.83, Al at 1.86, Al at 1.87 Å", "O_atoms_that_moved_over_1.2_angstrom_and_may_have_moved_the_defect": 2, "new_bonds_between_anions": ["O80–O93 at 1.45 Å"], "atoms_with_most_spin": [{"atom": "O111", "spin": 0.5}, {"atom": "O105", "spin": 0.45, "from_the_added_atom_angstrom": 2.1, "bonds": "Al at 1.74, Al at 1.87, Al at 2.12 Å"}], "unpaired_electrons_tried_in_either_method": [1, 3], "starts": {"HSE06": 1, "r²SCAN": 22}, "largest_force_ev_per_angstrom": 0.053, "relaxed_positions_of_atoms_that_moved_over_0.15_angstrom": {"Al2": [6.32, 7.91, 10.47], "Al5": [3.87, 8.63, 0.91], "Al10": [6.02, 4.89, 8.72], "Al11": [4.73, 2.95, 6.16], "Al13": [7.08, 4.69, 1.28], "Al14": [9.52, 7.28, 7.19], "Al15": [5.29, 8.22, 3.93], "Al19": [2.66, 6.92, 2.62], "Al26": [3.27, 3.64, 9.41], "Al29": [9.17, 5.11, 9.0], "Al35": [1.09, 0.07, 1.47], "Al37": [7.61, 4.4, 6.51], "Al38": [0.58, 7.04, 10.08], "Al43": [0.22, 2.4, 9.57], "O48": [6.09, 1.47, 1.21], "O57": [7.92, 3.97, 8.45], "O63": [5.55, 9.27, 0.81], "O64": [4.05, 5.12, 8.68], "O66": [9.99, 6.67, 8.81], "O77": [0.39, 0.89, 0.14], "O80": [6.97, 6.33, 9.54], "O87": [3.97, 8.07, 2.83], "O91": [10.19, 3.95, 9.99], "O93": [7.95, 5.67, 10.37], "O94": [4.75, 7.1, 10.64], "O96": [2.5, 7.26, 0.92], "O97": [9.04, 5.41, 6.92], "O105": [5.8, 3.67, 7.32], "O108": [6.34, 8.97, 8.96], "O111": [6.45, 5.68, 7.09]}}, {"charge": "0", "unpaired_electrons": 0, "carriers": "on or beside the defect", "lowest_of_the_charges_tried_at_fermi_levels": "above 0.27 eV and below 2.18 eV", "formation_energy_in_hse06_ev": 0.52, "formation_energy_in_r2scan_ev": 0.43, "bonds_of_the_added_O": "Al at 1.77, Al at 1.79, Al at 1.82 Å", "O_atoms_that_moved_over_1.2_angstrom_and_may_have_moved_the_defect": 2, "new_bonds_between_anions": ["O80–O93 at 1.45 Å"], "other_minima": [{"uncorrected_energy_over_this_in_hse06_ev": 0.63, "unpaired_electrons": 0}], "unpaired_electrons_tried_in_either_method": [0, 2], "starts": {"HSE06": 2, "r²SCAN": 24}, "largest_force_ev_per_angstrom": 0.025, "relaxed_positions_of_atoms_that_moved_over_0.15_angstrom": {"Al2": [6.32, 7.89, 10.44], "Al5": [3.88, 8.62, 0.91], "Al10": [6.01, 4.8, 8.62], "Al14": [9.52, 7.29, 7.16], "Al29": [9.13, 5.13, 9.01], "Al35": [1.1, 0.08, 1.45], "Al37": [7.65, 4.5, 6.45], "Al38": [0.54, 7.05, 10.08], "O48": [6.09, 1.51, 1.16], "O54": [7.56, 4.62, 4.65], "O57": [7.92, 4.0, 8.41], "O63": [5.56, 9.25, 0.8], "O64": [3.95, 5.14, 8.66], "O66": [9.96, 6.69, 8.79], "O77": [0.38, 0.91, 0.14], "O80": [6.96, 6.32, 9.5], "O87": [4.0, 8.07, 2.85], "O93": [7.93, 5.67, 10.37], "O94": [4.74, 7.09, 10.63], "O96": [2.52, 7.23, 0.96], "O97": [9.09, 5.44, 6.88], "O105": [5.62, 3.27, 7.79], "O108": [6.35, 8.96, 8.94], "O111": [6.4, 5.61, 7.03]}}, {"charge": "−1", "unpaired_electrons": 1, "carriers": "on or beside the defect", "formation_energy_in_hse06_ev": 3.16, "formation_energy_in_r2scan_ev": 1.97, "correction_included_in_hse06_ev": 0.15, "bonds_of_the_added_O": "Al at 1.81, Al at 1.85, Al at 1.99 Å", "O_atoms_that_moved_over_1.2_angstrom_and_may_have_moved_the_defect": 1, "atoms_with_most_spin": [{"atom": "O100", "spin": 0.72, "from_the_added_atom_angstrom": 2.2, "bonds": "Al at 1.77, Al at 1.80 Å"}, {"atom": "O111", "spin": 0.24}], "unpaired_electrons_tried_in_either_method": [1], "starts": {"HSE06": 1, "r²SCAN": 20}, "largest_force_ev_per_angstrom": 0.037, "relaxed_positions_of_atoms_that_moved_over_0.15_angstrom": {"Al6": [1.77, 3.16, 6.22], "Al16": [2.75, 3.86, 2.25], "Al18": [10.32, 5.2, 5.61], "Al19": [2.87, 6.98, 3.0], "Al24": [3.42, 6.09, 10.39], "Al25": [3.16, 5.06, 4.85], "Al26": [3.15, 3.55, 9.51], "Al33": [3.0, 6.36, 7.63], "Al44": [-0.08, 8.32, 3.41], "O49": [0.74, 1.83, 5.51], "O50": [3.02, 6.84, 4.96], "O51": [1.21, 7.23, 3.45], "O59": [2.1, 7.95, 7.14], "O62": [2.04, 6.55, 9.24], "O64": [3.88, 4.98, 8.74], "O84": [3.09, 4.34, 0.56], "O92": [-0.04, 6.11, 0.89], "O96": [2.98, 7.14, 1.18], "O97": [8.9, 5.55, 6.47], "O98": [10.13, 4.25, 4.21], "O100": [0.48, 4.15, 6.93], "O103": [9.17, 7.72, 3.59], "O109": [2.02, 3.69, 4.51], "O111": [2.52, 4.96, 6.59]}}, {"charge": "−2", "unpaired_electrons": 0, "lowest_of_the_charges_tried_at_fermi_levels": "above 2.18 eV", "formation_energy_in_hse06_ev": 4.88, "formation_energy_in_r2scan_ev": 2.93, "correction_included_in_hse06_ev": 0.77, "bonds_of_the_added_O": "Al at 1.76, Al at 1.78, Al at 1.99 Å", "O_atoms_that_moved_over_1.2_angstrom_and_may_have_moved_the_defect": 1, "other_minima": [{"uncorrected_energy_over_this_in_hse06_ev": 0.11, "unpaired_electrons": 0}], "unpaired_electrons_tried_in_either_method": [0], "starts": {"HSE06": 3, "r²SCAN": 12}, "largest_force_ev_per_angstrom": 0.011, "relaxed_positions_of_atoms_that_moved_over_0.15_angstrom": {"Al6": [1.74, 3.27, 6.3], "Al16": [2.74, 3.88, 2.31], "Al19": [2.86, 6.99, 3.0], "Al24": [3.43, 6.07, 10.41], "Al25": [3.21, 5.09, 4.87], "Al26": [3.18, 3.53, 9.58], "Al33": [3.03, 6.34, 7.64], "Al44": [-0.06, 8.33, 3.41], "O49": [0.79, 1.84, 5.46], "O50": [3.02, 6.88, 4.92], "O51": [1.19, 7.21, 3.41], "O52": [3.44, 5.31, 3.05], "O59": [2.11, 7.93, 7.14], "O62": [2.06, 6.54, 9.24], "O64": [3.9, 4.97, 8.83], "O84": [3.09, 4.34, 0.61], "O87": [3.99, 8.37, 2.99], "O92": [-0.02, 6.09, 0.88], "O94": [5.17, 6.54, 10.17], "O96": [2.99, 7.15, 1.18], "O97": [8.86, 5.55, 6.51], "O100": [0.37, 3.96, 7.06], "O103": [9.16, 7.8, 3.61], "O109": [2.02, 3.75, 4.54], "O111": [2.76, 4.96, 6.59]}}]}